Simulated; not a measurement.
{"formula": "LiNp2VO8", "space_group": "Cmmm", "property": "band gap", "method": {"name": "HSE06, without phonons or spin–orbit coupling", "program": "dft", "known_error": "We have no test on such magnets, and in our tests on four magnetic dioxides of actinides HSE06 missed the measured gap by 0.3 eV on average."}, "notes": ["The least direct gap is taken within one spin.", "HSE06's band edges were sought on its k-mesh, at points where the ground state's bands lie at or near their edges, and where its own levels pointed to a narrower gap. So a place that symmetry doesn't fix is usually taken from those bands, and is only rough.", "HSE06 can hold up moments and open a false gap in a compound that is really a metal, as many with one d electron or a mixed valence are.", "HSE06 with spin–orbit coupling isn't set up here for magnets.", "Spin–orbit coupling, which is left out, splits a partly filled f shell, and may change this gap markedly.", "Coordinates of k are in the reciprocal axes of the conventional cell.", "The remaining notes are on the crystal's structure and ground state.", "A partly filled 5f shell has several states in r²SCAN, and a calculation can end in one that is up to 0.1 eV per atom above the lowest, with another gap and another ranking of the magnetic orders.", "The ground state's moments on neptunium are the spins alone, without the orbital moments that spin–orbit coupling brings. The real moments on neptunium, and their order, may be quite different, or they may vanish.", "r²SCAN puts the filled 5f levels of neptunium too high and the empty ones too low, which can close a gap, and then makes its magnetic order unreliable.", "Without a U, r²SCAN can turn an insulating oxide or halide with moments into a metal.", "r²SCAN can give a metal moments that are too large, or that the real one lacks, and can choose the wrong order."], "caution": "Some of these results are doubtful; see the notes after them.", "values": {"band_gap_eV": 0.94, "gap_type": "indirect", "valence_top_at": "zone-boundary point k = (0, 0, 0.5)", "conduction_bottom_at": "near k = (0, 0.22, 0.5)", "least_direct_gap_eV": 0.97, "least_direct_gap_at": "near k = (0, 0.11, 0.5)", "band_gap_with_spin_orbit_eV": null}, "structure": {"cell": {"a": 6.496, "b": 6.504, "c": 6.89}, "sites": [["Li", "2a", 0, 0, 0], ["Np", "4l", 0, 0.5, 0.2462], ["V", "2d", 0, 0, 0.5], ["O", "4i", 0, 0.306, 0], ["O", "4j", 0, 0.2825, 0.5], ["O", "8o", 0.1989, 0, 0.2741]], "relaxed_in": "r²SCAN", "starting_structure": "a calculated one from the Alexandria database"}, "ground_state": {"method": "r²SCAN", "program": "dft", "energy_above_hull_meV_per_atom": 148, "band_gap_eV": 0.0, "band_gap_with_spin_orbit_eV": 0.0, "magnetic_order": "ferromagnetic"}, "notes_on_the_results": {"notes": ["At their nearest, the two edges' k-points lie 0.21 Å⁻¹ apart.", "Both edges belong to the majority spin.", "HSE06's state is the lower of two that were found with the d or f orbitals filled differently, by 1 meV per atom.", "The structure was relaxed as a metal's, since r²SCAN leaves it no gap."]}, "run_times": {"this_property": ["HSE06 single point with band energies, 4 runs (12 atoms, 108 k-points, spin-polarised): from 3.0 min (bands at 7 k-points) to 8.7 min (bands at 10 k-points) on 16 vCPUs, summing to 24 min.", "PBEsol+U single point, 2 runs (12 atoms, 32 k-points, spin-polarised): 14 to 19 s each on 4 vCPUs (Intel Xeon).", "PBEsol+U search for the lowest filling of the orbitals (12 atoms, 32 k-points, spin-polarised, light settings): 2.1 min on 4 vCPUs (Intel Xeon).", "Together these used 6.6 vCPU-hours."]}}